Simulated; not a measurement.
{"formula": "C5H16Cl2MgO9P2", "space_group": "P-1", "property": "spin–orbit splittings at the band edges", "method": {"name": "r²SCAN with spin–orbit coupling", "program": "dft", "known_error": "In our tests on 11 semiconductors with no atom heavier than tellurium, r²SCAN's split-off energies were typically 5% under the measured ones (in Carrier and Wei, arXiv:cond-mat/0403409), while its gaps are usually too narrow, and its spin splittings have had only one test against measurement (Sakano et al., arXiv:1205.3005)."}, "notes": ["The bands, and so the gap, were made self-consistent with spin–orbit coupling, with no atom moved.", "The crystal has an inversion, which with time reversal keeps every level twofold, so no band's spins are split.", "Coordinates of k are in the reciprocal axes of the conventional cell.", "The remaining notes are on the crystal's structure and ground state.", "The gap in r²SCAN+rVV10 is typically 20 to 30% too narrow, by our tests."], "structure": {"cell": {"a": 7.269, "b": 8.285, "c": 11.646, "alpha": 95.21, "beta": 98.25, "gamma": 92.47}, "sites": [["Mg", "1a", 0, 0, 0], ["Mg", "1e", 0.5, 0.5, 0], ["H", "2i", 0.0104, 0.3074, 0.1547], ["H", "2i", 0.0615, 0.2503, 0.3615], ["H", "2i", 0.0812, 0.4606, 0.4077], ["H", "2i", 0.1549, 0.5931, 0.7699], ["H", "2i", 0.2527, 0.3712, 0.3318], ["H", "2i", 0.2379, 0.6767, 0.5035], ["H", "2i", 0.2923, 0.5547, 0.1697], ["H", "2i", 0.3168, 0.0171, 0.1463], ["H", "2i", 0.3271, 0.1741, 0.0881], ["H", "2i", 0.3311, 0.7814, 0.9293], ["H", "2i", 0.3627, 0.9658, 0.5396], ["H", "2i", 0.416, 0.6218, 0.6118], ["H", "2i", 0.4773, 0.8047, 0.0404], ["H", "2i", 0.4742, 0.6634, 0.1944], ["H", "2i", 0.473, 0.6931, 0.4811], ["H", "2i", 0.4641, 0.0888, 0.3486], ["C", "2i", 0.0072, 0.6008, 0.7757], ["C", "2i", 0.1044, 0.3693, 0.3385], ["C", "2i", 0.1136, 0.1814, 0.7405], ["C", "2i", 0.3969, 0.8786, 0.6032], ["C", "2i", 0.38, 0.7067, 0.5467], ["P", "2i", 0.0674, 0.3187, 0.8685], ["P", "2i", 0.2713, 0.0235, 0.7898], ["O", "2i", 0.0463, 0.7816, 0.0643], ["O", "2i", 0.0632, 0.5541, 0.1901], ["O", "2i", 0.1801, 0.9474, 0.8808], ["O", "2i", 0.2385, 0.1008, 0.1159], ["O", "2i", 0.2477, 0.3985, 0.9277], ["O", "2i", 0.2628, 0.8891, 0.684], ["O", "2i", 0.4251, 0.5546, 0.1638], ["O", "2i", 0.4479, 0.7397, 0.9639], ["O", "2i", 0.4639, 0.1029, 0.8224], ["Cl", "2i", 0.1043, 0.9126, 0.3306], ["Cl", "2i", 0.2156, 0.2935, 0.6385]], "relaxed_in": "r²SCAN+rVV10", "starting_structure": "a measured one from the Crystallography Open Database"}, "values": {"r²SCAN_gap_without_the_coupling_eV": 5.1, "r²SCAN_gap_with_the_coupling_eV": 5.1, "valence_top_at": "zone-boundary point k = (0.5, 0, −0.5)", "conduction_bottom_at": "Γ", "valence_spin_splitting_meV": 0, "valence_spin_splitting_coefficient_α_eV_Å": 0, "conduction_spin_splitting_meV": 0, "conduction_spin_splitting_coefficient_α_eV_Å": 0}, "ground_state": {"method": "r²SCAN+rVV10", "program": "dft", "energy_above_hull_meV_per_atom": 137, "magnetic_order": "none"}, "notes_on_the_results": {"notes": ["Without the coupling, neither edge is a threefold level that lies clear of the other bands, so no split-off energy is given."]}, "run_times": {"this_property": ["r²SCAN single point, 2 runs (70 atoms): 11 s (18 k-points) and 21 s (60 k-points) on 16 vCPUs (AMD EPYC).", "r²SCAN single point with band energies, 2 runs (70 atoms, 18 k-points): 17 s (bands at 30 k-points) and 40 s (bands at 65 k-points) on 16 vCPUs (AMD EPYC).", "r²SCAN+SOC single point with band energies (70 atoms, 18 k-points, with a search for the band edges over many further k-points): 33 s on 16 vCPUs (AMD EPYC).", "Together these used 33 vCPU-minutes."]}}